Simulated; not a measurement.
{"formula": "MgMn2Ge4O12", "space_group": "C2", "property": "orbital make-up of the electronic states", "method": {"name": "r²SCAN+U (U = 1.7 eV on Mn), with Löwdin's projections of the states", "program": "our DFT code", "known_error": "In our tests on eleven compounds of Cr to Ni, VASP's U, which acts on other orbitals than our DFT code's, gave the d states 1 to 9 points more of the valence edge, in one made the lowest empty state another band's, and moved the d states' centre up by up to 0.4 eV and the anion's p down by up to 0.6 in the five where those were compared, while another choice of orbitals often changes a share by 10 to 60% of itself."}, "notes": ["Our DFT code projects the states on free atoms' orbitals, made orthogonal by Löwdin's method, and our own script averages over energy, so counts and shares are approximate.", "A shell's centre is the mean energy of the middle 80% of its filled states, over all its element's atoms, and its marks are the means around their 10% and 90% points. Its count includes its share of the bonds, so a formally empty shell has one too.", "What a shell has below the lowest energy that is counted, as in the 2s bands of N, O and F, is left out, so its count can be short.", "Energies are from the valence-band top, and states are counted down to −12 eV, or −17 for Ge 4s. A shell may have gaps between its marks, so its centre is a mean and needn't be a level. Weight in a distant band can pull a mark far out, and the centre too.", "The U lowers the filled states of the shell that it acts on and raises the empty ones, so these figures depend on its size.", "The shares of the highest filled and the lowest empty state are means over any states that are degenerate with them. Those within 0.3 eV can differ, since a flatter band nearby can outweigh that state.", "The rest of the states lies in shells that aren't named, such as most elements' outer s, or in no orbital, as between the atoms. Most metals' empty p shells aren't projected on, so their neighbours' counts and shares take in part of that weight.", "The remaining notes are on the crystal's structure and ground state.", "In our tests on oxides, the gap in r²SCAN with a U missed measured ones by 0.5 eV on average, and was about as often too wide as too narrow.", "r²SCAN+U can choose the wrong magnetic order, or give one to a crystal that really has none."], "caution": "The crystal's structure or ground state is in some doubt; see the notes after the results.", "values": {"filled_shells": {"Mn 3d": {"electrons_per_atom": 4.9, "centre_eV": -3.66, "lower_mark_eV": -6.0, "upper_mark_eV": -1.0}, "Ge 4s": {"electrons_per_atom": 0.5, "centre_eV": -8.48, "lower_mark_eV": -9.7, "upper_mark_eV": -5.6}, "Ge 4p": {"electrons_per_atom": 1.0, "centre_eV": -5.28, "lower_mark_eV": -7.0, "upper_mark_eV": -2.8}, "O 2p": {"electrons_per_atom": 5.1, "centre_eV": -3.57, "lower_mark_eV": -6.8, "upper_mark_eV": -1.5}}, "shares_within_0.3_eV_of_the_valence_band_top_percent": {"O 2p": 54, "Mn 3d": 40, "Ge 4p": 1, "the rest": 4}, "shares_within_0.3_eV_of_the_conduction_band_bottom_percent": {"Mn 3d": 58, "O 2p": 30, "Ge 4p": 3, "Ge 4s": 2, "the rest": 8}, "shares_of_the_highest_filled_state_percent": {"O 2p": 57, "Mn 3d": 38, "Ge 4p": 1, "the rest": 4}, "shares_of_the_lowest_empty_state_percent": {"Mn 3d": 60, "O 2p": 26, "Ge 4p": 3, "Ge 4s": 2, "the rest": 9}, "other_spins_edge_below_the_valence_band_top_eV": 1.25, "other_spins_edge_above_the_conduction_band_bottom_eV": 1.9, "top_and_bottom_have_opposite_spins": false}, "structure": {"cell": {"a": 9.841, "b": 8.628, "c": 5.644, "beta": 108.42}, "sites": [["Mg", "2a", 0, -0.0014, 0], ["Mn", "2a", 0, 0.3647, 0], ["Mn", "2b", 0, 0.1934, 0.5], ["Ge", "4c", 0.1993, 0.6846, 0.9763], ["Ge", "4c", 0.2041, 0.8681, 0.4884], ["O", "4c", 0.1106, 0.3543, 0.4105], ["O", "4c", 0.112, 0.185, 0.9217], ["O", "4c", 0.121, 0.0473, 0.4079], ["O", "4c", 0.1259, 0.7736, 0.6866], ["O", "4c", 0.1332, 0.8041, 0.1703], ["O", "4c", 0.1492, 0.4954, 0.9884]], "relaxed_in": "r²SCAN+U (U = 1.7 eV on Mn)", "starting_structure": "a calculated one from the Materials Project"}, "ground_state": {"method": "r²SCAN+U", "program": "our DFT code", "energy_above_hull_meV_per_atom": 65, "magnetic_order": "ferromagnetic", "kind_of_order_is_decided_in_this_method": false}, "notes_on_the_results": {"notes": ["The remaining notes are on the crystal's structure and ground state.", "The magnetic order is undecided, since the lowest states are too close to rank with confidence.", "The gap depends on the order: in r²SCAN+U and on the same k-points, another state, with opposed spins and no net moment, has a gap that is 0.07 eV wider.", "The electrons with a U may settle in several states, and this is the lowest that a search found in this cell."]}, "run_times": {"this_property": ["Our DFT code, r²SCAN+U single point with density of states (19 atoms, 80 k-points, 891-point k-mesh for the density of states, spin-polarised): 2.0 min on 16 vCPUs (AMD EPYC)."]}}